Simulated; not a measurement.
{"formula": "HoCuPb", "space_group": "P6_3mc", "property": "Seebeck coefficient against doping and temperature", "of": {"carriers": "holes"}, "method": {"name": "Boltzmann equation at a constant relaxation time, on HSE06's bands without spin–orbit coupling, as our own script fitted them to its levels and r²SCAN's", "program": "Our DFT code and BoltzTraP2 26.3.1", "known_error": "In our tests on five undoped semimetals at 300 K, it had the wrong sign in two, and missed the measured coefficients by 8 to 79 μV/K, while it gave another, Fe₂VAl, a false gap of about 1 eV. In later tests with our DFT code on ScAs and WSi₂, whose bands overlap by over 1 eV, it had the right signs, and missed their small coefficients by up to 7 μV/K. Our only test on a doped crystal whose bands overlap by over 0.1 eV in r²SCAN was Cu₃SbSe₄, which is really a semiconductor, and there it missed measured coefficients by up to 370 μV/K. Those tests were with spin–orbit coupling."}, "notes": ["Each mass is that of one parabolic band with as many holes and the same conductivity or Seebeck coefficient. Those are of the holes alone, and count the undoped crystal's own among them. The Seebeck mass is null where no such band was found.", "The values without an axis are for grains of all orientations side by side.", "While one sign of carrier conducts, the coefficient depends on how the relaxation time changes with energy, and not on its length. The second set of values has scattering in proportion to the density of states, which in doped crystals missed measurements by more, nearly always falling short, and sometimes had the wrong sign. Among undoped semimetals it had the measured sign in CoSi, NbP, NbAs, TaAs and ScAs, but on r²SCAN's bands not in Fe₂VAl.", "Doping only moves the Fermi level in the static crystal's bands, which is crude at 10²¹ per cm³. Phonon drag and polarons are left out, and whether the crystal can be so doped or so heated isn't calculated.", "The remaining notes are on the crystal's structure and ground state.", "A real form can lie above another if it is made at high pressure or temperature. DFT can also misrank two forms, as r²SCAN puts rutile above anatase, and hcp Co above bcc.", "Ho is calculated as trivalent, with its 4f electrons held in the core, so their moment and levels are left out. Its PAW file is pslibrary's, regenerated with an added f projector that was set by agreement with VASP.", "The ground state's values with spin–orbit coupling are our DFT code's without it, plus the changes that VASP finds in r²SCAN, since our DFT code can't add it with our PAW files that hold 4f electrons in the core."], "caution": "Some of these results are doubtful; see the notes after them.", "values": {"net_doping_per_cm3": [1e+18, 1e+19, 1e+20, 1e+21], "seebeck_coefficient_microvolt_per_K": {"300 K": [-10, -10, -10, 2], "600 K": [-19, -19, -19, 4], "900 K": [-26, -26, -25, 5]}, "seebeck_coefficient_with_scattering_by_density_of_states_microvolt_per_K": {"300 K": [7, 7, 8, -27], "600 K": [18, 18, 19, -23], "900 K": [25, 25, 25, -18]}, "seebeck_coefficient_by_axis_microvolt_per_K": {"a": {"300 K": [-10, -10, -10, -1], "600 K": [-19, -19, -19, -1], "900 K": [-26, -26, -25, -2]}, "c": {"300 K": [-11, -11, -10, 12], "600 K": [-21, -20, -19, 24], "900 K": [-28, -28, -24, 34]}}, "conductivity_over_relaxation_time_1e18_per_ohm_m_s": {"300 K": [110, 110, 100, 85], "600 K": [110, 110, 100, 86], "900 K": [110, 110, 100, 89]}, "conductivity_over_relaxation_time_by_axis_1e18_per_ohm_m_s": {"a": {"300 K": [130, 130, 130, 100], "600 K": [130, 130, 130, 100], "900 K": [130, 130, 130, 110]}, "c": {"300 K": [49, 49, 48, 47], "600 K": [50, 50, 48, 49], "900 K": [51, 51, 50, 51]}}, "undoped_seebeck_coefficient_microvolt_per_K": {"300 K": -10, "600 K": -19, "900 K": -26}, "undoped_seebeck_coefficient_with_scattering_by_density_of_states_microvolt_per_K": {"300 K": 7, "600 K": 18, "900 K": 25}, "undoped_seebeck_coefficient_by_axis_microvolt_per_K": {"a": {"300 K": -10, "600 K": -19, "900 K": -26}, "c": {"300 K": -11, "600 K": -21, "900 K": -28}}, "undoped_conductivity_over_relaxation_time_1e18_per_ohm_m_s": {"300 K": 110, "600 K": 110, "900 K": 110}, "undoped_conductivity_over_relaxation_time_by_axis_1e18_per_ohm_m_s": {"a": {"300 K": 130, "600 K": 130, "900 K": 130}, "c": {"300 K": 49, "600 K": 50, "900 K": 51}}, "undoped_carriers_of_each_sign_per_cm3": {"300 K": 4.7e+20, "600 K": 4.9e+20, "900 K": 5.2e+20}, "fermi_level_below_the_valence_band_top_eV": {"300 K": [0.93, 0.93, 0.95, 1.25], "600 K": [0.94, 0.94, 0.96, 1.24], "900 K": [0.95, 0.95, 0.97, 1.23]}, "conductivity_mass_in_electron_masses": {"300 K": [0.21, 0.21, 0.21, 0.33], "600 K": [0.21, 0.21, 0.22, 0.34], "900 K": [0.22, 0.22, 0.23, 0.35]}, "seebeck_mass_in_electron_masses": {"300 K": [0.21, 0.21, 0.21, null], "600 K": [0.2, 0.2, 0.2, 0.15], "900 K": [0.2, 0.2, 0.2, 0.22]}, "highest_power_factor_over_relaxation_time_1e10_W_per_m_K2_s": {"300 K": 0.022, "600 K": 0.11, "900 K": 0.23}, "doping_at_that_power_factor_per_cm3": {"300 K": 1e+21, "600 K": 1e+21, "900 K": 1e+21}, "seebeck_coefficient_at_that_power_factor_microvolt_per_K": {"300 K": 2, "600 K": 4, "900 K": 5}, "overlap_of_these_bands_eV": 1.17}, "structure": {"cell": {"a": 4.555, "c": 7.335}, "sites": [["Ho", "2a", 0, 0, 0], ["Cu", "2b", "1/3", "2/3", 0.1677], ["Pb", "2b", "1/3", "2/3", 0.7696]], "relaxed_in": "r²SCAN", "starting_structure": "a calculated one from the Materials Project"}, "ground_state": {"method": "r²SCAN", "program": "our DFT code", "energy_above_hull_meV_per_atom": 28, "magnetic_order_without_4f_moments": "none"}, "notes_on_the_results": {"notes": ["The bands are r²SCAN's, corrected by a fit to HSE06's own levels at 58 k-points. Near the edges the fit misses a point that is left out of it by about 7 meV, on average.", "The bands have an overlap of 1.17 eV, against an overlap of 0.98 eV in r²SCAN. A narrow gap or an overlap can change much with the method, and these results with it. The 4f electrons of Ho are held in the core. That leaves out their moments, which would scatter the carriers, and their levels, which may lie in the gap and trap them.", "Within 0.3 eV of their top, the valence bands have maxima at a point near k = (0, 0, 0.12) (2 valleys, shared by 2 bands). Here k is in the reciprocal axes of the conventional cell. Valleys with a barrier of under 15 meV between them count as one.", "These bands leave out spin–orbit coupling, which our DFT code can't give with the PAW files that we made to hold 4f in the core. It would change the coefficient wherever it splits or moves a band's edge, and may well split the holes', which several bands share. In VASP's r²SCAN, the bands have an overlap of 0.99 eV with it, and an overlap of 0.99 eV without.", "BoltzTraP2 interpolated the bands from 669 k-points that symmetry leaves distinct, and misses further points in and around the overlap by about 3 meV.", "If the real crystal has a gap, even HSE06 may leave it too narrow or closed, since the structure was relaxed without one, which can move the bonds that set it.", "The undoped crystal's own electrons and holes change the coefficient by 10 μV/K or more up to 10²⁰ per cm³ at 300 K, up to 10²⁰ at 600 K and up to 10²¹ at 900 K, and the second set's often at heavier doping and lower temperature too. Those values, of which some even have their sign reversed, hang on the overlap, and on giving electrons and holes the same relaxation time.", "The undoped values hang on the overlap, and the coefficient above all on the assumption that electrons and holes have the same relaxation time. At 300, 600 and 900 K the two sets disagree even in its sign, so the bands alone don't settle it.", "The highest power factor is sought among the dopings of 10¹⁷ to 10²¹ per cm³ that give the coefficient the carriers' own sign, and leave the Fermi level within 0.5 eV of the overlap. At 300, 600 and 900 K it is still rising at one of those limits. At 300, 600 and 900 K its coefficient is under 100 μV/K in size, so the carriers' own conduction of heat would leave a poor thermoelectric.", "The remaining notes are on the crystal's structure and ground state.", "The crystal lies 28 meV per atom above another structure of this formula, one built by analogy with a form of HoAuPb, in space group F-43m."]}, "run_times": {"this_property": ["Our DFT code, r²SCAN single point with band energies, 6 runs (6 atoms, 486 k-points): from 11 s (bands at 10 k-points) to 28 s (bands at 242 k-points) on 4 vCPUs (AMD EPYC), summing to 1.9 min.", "Gaussian-process model of a hybrid's correction to the bands, 3 runs: 1 s each on 4 vCPUs (Intel Xeon), summing to 3 s.", "Our DFT code, HSE06 single point with band energies, 2 runs (6 atoms, 75 k-points, light settings): 2.4 min (bands at 20 k-points) and 4.2 min (bands at 28 k-points) on 16 vCPUs (AMD EPYC).", "BoltzTraP2, band interpolation and Boltzmann transport (6 atoms, 11 bands, 669 irreducible k-points): 28 s on 4 vCPUs (Intel Xeon).", "BoltzTraP2, band interpolation and search for valleys (6 atoms, 11 bands, 669 irreducible k-points): 23 s on 4 vCPUs (Intel Xeon).", "Together these used 1.9 vCPU-hours."]}}